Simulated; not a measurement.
{"material": "amorphous Hf₆₈Si₂₁La₁₁ oxide", "family": "amorphous high-κ oxides", "design": {"base": "Hf", "second": "La", "second_percent": 11, "third": "Si", "third_percent": 21, "fourth": null, "fourth_percent": 0, "nitrogen": 0}, "nominal_atomic_percent": {"Hf": 23.09, "La": 3.74, "O": 66.04, "Si": 7.13}, "method": "One cell of this glass, which learned potentials quenched from the melt and DFT then relaxed. One cell's values scatter about the glass's. Springs kept the hot anions from pairing. So fast a quench leaves more disorder than a real glass has, and the composition may really crystallise or unmix. VASP then calculated the cells in r²SCAN+rVV10 at one k-point, without spin. A cell counts as relaxed if no force is over 0.15 eV/Å. A learned potential proposes how the ions follow a strain or a field, and directions in which it slides are pinned. That can leave one cell's modulus a fifth too high. The moduli are Voigt's averages, an upper bound. Neighbours are counted within 1.32 times the cation's usual distance to its three nearest anions, and their means are over the cations. The mean bond length averages each kind of bond's median. The formation energy is from the elements' crystals and molecules, whose runs had their own cutoff and k-meshes, with no correction. The electrons' responses are plain r²SCAN's. The spectrum is of independent electrons on a finer mesh, with the empty bands raised by HSE06's shift. Tauc's line is fitted where α is 30,000 to 200,000 per cm, and no gap is given where it ends well below the cells' lowest transitions. The index is at 633 nm, from ε∞ in a finite field, with that spectrum's dispersion.", "check_against_measurements": {"summary": "Against measurements on dense films and bulk glasses of oxides and oxynitrides, this method's mean error, and its root-mean-square error in a change, were: density 1% low and 5% (45 cases); Young's modulus 18% low and 21% (29 cases); index 1% high and 3% (34 cases); dielectric constant κ 3% low and 37% (76 cases); Tauc gap 13% low and 23% (31 cases, and 1 with no value). Over amorphous materials of all sorts, they were 1% high and 2% for 50 bond lengths, and 1% high and 13% for 53 coordination numbers. No formation energy or thermal conductivity was compared.", "properties": {"density": {"bar": "met", "least_change_taken_as_resolved": "12%"}, "Young's modulus": {"bar": "missed, with an error in a change of 21% (23% among films), against a bar of 11% and 64% for predicting no change", "least_change_taken_as_resolved": "26%"}, "refractive index": {"bar": "missed, with an error in a change of 4.1% among films, against a bar of 3.5% and 19% for predicting no change", "least_change_taken_as_resolved": "7%"}, "dielectric constant κ": {"bar": "missed, with an error in a change of 37% (45% among films), against a bar of 15% and 90% for predicting no change", "least_change_taken_as_resolved": "57%"}, "Tauc gap": {"bar": "missed, with an error in a change of 23%, against a bar of 9% and 39% for predicting no change", "least_change_taken_as_resolved": "26%"}, "mean bond length": {"bar": "missed, with an error in a change of 2.7% among films, against a bar of 2% and 22% for predicting no change", "least_change_taken_as_resolved": "4%"}, "mean coordination number": {"bar": "missed, with an error in a change of 13% (15% among films), against a bar of 10% and 69% for predicting no change", "least_change_taken_as_resolved": "17%"}}}, "atoms_in_the_cell": {"Hf": 23, "La": 4, "O": 66, "Si": 7}, "density_g_per_cm3": 7.729, "youngs_modulus_gpa": 124.655, "mean_coordination": 6.206, "mean_bond_length_angstrom": 2.117, "formation_energy_ev_per_atom": -3.568, "static_dielectric_constant": 17.99, "refractive_index": 1.99, "tauc_gap_ev": 5.547, "bulk_modulus_gpa": 104.9, "shear_modulus_gpa": 47.873, "electronic_dielectric_constant": 3.856, "hse06_gap_between_levels_at_gamma_ev": 5.401, "failures": [], "structure_from_the_learned_potential": {"cubic_cell_side_angstrom": 10.859, "positions_angstrom": {"Hf": [[5.221, 3.999, 7.263], [10.795, 3.191, 7.41], [5.659, 7.027, 6.112], [3.96, 2.085, 9.784], [7.154, 2.656, 10.573], [4.033, 6.615, 2.57], [1.277, 0.479, 8.727], [2.419, 2.579, 5.518], [4.584, 10.275, 6.722], [8.948, 6.664, 3.512], [5.179, 9.862, 3.329], [8.729, 6.102, 0.351], [10.329, 9.467, 10.831], [7.862, 9.348, 5.7], [10.387, 1.074, 4.702], [5.17, 2.279, 4.574], [8.211, 0.812, 2.426], [7.196, 8.792, 0.892], [10.255, 2.654, 10.375], [7.643, 1.548, 7.599], [1.846, 8.293, 7.875], [8.115, 3.938, 5.456], [10.188, 3.518, 2.765]], "La": [[1.304, 6.164, 4.89], [4.805, 7.25, 9.531], [1.364, 5.953, 0.389], [1.885, 1.357, 1.898]], "O": [[5.559, 8.137, 2.291], [7.407, 0.647, 9.495], [2.584, 0.761, 10.194], [6.825, 10.728, 6.842], [6.477, 3.891, 4.09], [2.276, 5.744, 2.748], [5.489, 3.899, 10.543], [0.398, 6.805, 7.382], [8.817, 10.62, 4.442], [8.933, 6.671, 8.775], [3.799, 5.724, 0.407], [4.79, 5.876, 7.639], [8.679, 2.497, 3.746], [3.524, 10.335, 2.121], [0.534, 3.219, 1.099], [0.539, 9.423, 8.971], [5.773, 9.41, 10.304], [6.837, 7.945, 7.733], [3.077, 7.875, 1.09], [1.118, 9.758, 1.222], [8.46, 8.952, 9.846], [3.605, 10.016, 4.837], [5.483, 1.227, 0.007], [8.519, 7.619, 1.835], [10.711, 0.623, 10.315], [6.667, 2.693, 1.808], [4.204, 8.339, 7.278], [4.072, 3.834, 5.6], [10.793, 4.782, 9.13], [4.069, 1.35, 6.086], [2.225, 8.478, 3.34], [8.908, 10.09, 1.261], [7.654, 5.241, 2.172], [3.3, 3.084, 0.667], [2.476, 7.194, 9.33], [4.883, 0.4, 8.6], [0.732, 2.809, 4.102], [6.598, 2.598, 6.16], [8.537, 4.172, 10.569], [1.369, 4.115, 6.337], [8.787, 1.925, 0.803], [4.426, 6.699, 4.53], [7.69, 7.442, 4.911], [1.751, 8.352, 5.805], [9.549, 4.84, 4.306], [10.375, 1.15, 2.67], [0.968, 2.501, 8.999], [0.867, 1.47, 6.581], [5.824, 9.085, 5.251], [6.771, 5.231, 6.265], [5.024, 4.679, 2.223], [9.233, 2.233, 6.204], [6.497, 2.898, 8.587], [1.089, 10.667, 4.434], [10.548, 7.447, 4.115], [9.088, 8.982, 7.23], [9.49, 4.799, 6.958], [6.918, 6.922, 10.789], [9.196, 2.35, 8.669], [10.454, 7.382, 0.03], [3.671, 3.192, 8.243], [10.145, 5.384, 1.823], [6.596, 10.442, 1.944], [3.346, 2.179, 3.676], [2.59, 10.271, 7.609], [6.12, 0.675, 4.013]], "Si": [[8.301, 8.175, 8.413], [5.916, 0.054, 9.807], [2.1, 9.438, 4.682], [6.588, 4.132, 2.519], [2.452, 9.127, 1.835], [10.156, 5.851, 8.058], [4.367, 4.285, 0.741]]}}, "structure_relaxed_by_dft": {"cubic_cell_side_angstrom": 10.831, "positions_angstrom": {"Hf": [[5.208, 3.978, 7.238], [10.77, 3.179, 7.402], [5.64, 6.997, 6.094], [3.937, 2.082, 9.75], [7.137, 2.654, 10.539], [3.996, 6.61, 2.566], [1.266, 0.463, 8.705], [2.435, 2.563, 5.513], [4.575, 10.248, 6.706], [8.945, 6.65, 3.486], [5.168, 9.843, 3.325], [8.703, 6.095, 0.334], [10.297, 9.448, 10.815], [7.836, 9.318, 5.679], [10.368, 1.071, 4.695], [5.182, 2.284, 4.535], [8.169, 0.799, 2.456], [7.167, 8.776, 0.895], [10.219, 2.636, 10.365], [7.618, 1.541, 7.577], [1.857, 8.266, 7.844], [8.11, 3.926, 5.451], [10.144, 3.5, 2.751]], "La": [[1.306, 6.124, 4.877], [4.78, 7.228, 9.521], [1.354, 5.904, 0.368], [1.879, 1.365, 1.907]], "O": [[5.536, 8.115, 2.311], [7.387, 0.643, 9.475], [2.577, 0.741, 10.168], [6.802, 10.693, 6.823], [6.482, 3.908, 4.091], [2.254, 5.705, 2.738], [5.473, 3.896, 10.514], [0.396, 6.8, 7.354], [8.803, 10.582, 4.427], [8.904, 6.664, 8.749], [3.797, 5.716, 0.423], [4.79, 5.852, 7.636], [8.655, 2.484, 3.768], [3.529, 10.314, 2.103], [0.534, 3.232, 1.091], [0.55, 9.385, 8.96], [5.743, 9.384, 10.276], [6.821, 7.942, 7.695], [3.071, 7.857, 1.043], [1.109, 9.743, 1.228], [8.432, 8.933, 9.83], [3.599, 9.992, 4.825], [5.458, 1.235, 0.012], [8.495, 7.607, 1.819], [10.661, 0.616, 10.291], [6.626, 2.684, 1.816], [4.174, 8.31, 7.272], [4.075, 3.822, 5.557], [10.767, 4.779, 9.109], [4.1, 1.347, 6.06], [2.274, 8.434, 3.308], [8.878, 10.071, 1.279], [7.637, 5.234, 2.148], [3.279, 3.082, 0.667], [2.45, 7.141, 9.299], [4.865, 0.412, 8.571], [0.739, 2.799, 4.088], [6.583, 2.595, 6.14], [8.51, 4.168, 10.537], [1.368, 4.096, 6.325], [8.757, 1.941, 0.837], [4.387, 6.668, 4.532], [7.681, 7.416, 4.896], [1.756, 8.316, 5.778], [9.533, 4.83, 4.289], [10.345, 1.169, 2.668], [0.957, 2.485, 8.989], [0.869, 1.457, 6.567], [5.808, 9.05, 5.233], [6.753, 5.217, 6.253], [5.002, 4.667, 2.239], [9.22, 2.217, 6.202], [6.451, 2.876, 8.563], [1.086, 10.62, 4.401], [10.543, 7.446, 4.082], [9.078, 8.979, 7.21], [9.47, 4.79, 6.937], [6.885, 6.903, 10.76], [9.137, 2.369, 8.668], [10.43, 7.366, 0.027], [3.628, 3.165, 8.187], [10.105, 5.382, 1.82], [6.556, 10.428, 1.921], [3.347, 2.142, 3.665], [2.583, 10.26, 7.572], [6.155, 0.672, 4.004]], "Si": [[8.278, 8.171, 8.389], [5.891, 0.059, 9.786], [2.103, 9.397, 4.651], [6.572, 4.132, 2.516], [2.46, 9.109, 1.801], [10.128, 5.845, 8.035], [4.359, 4.272, 0.755]]}}, "run_times": ["melt and quench on the learned potential PET-MAD-S 1.6 (with VASP's single points, to correct its pressure), 6 runs (98 to 100 atoms): 6,619 to 13,058 s each on 4 vCPUs (AMD EPYC, Intel Xeon).", "r²SCAN+rVV10 relaxation in VASP, 6 runs (98 to 100 atoms): 331 to 676 s each on 16 vCPUs (AMD EPYC, Intel Xeon).", "r²SCAN response to a field in VASP, 4 runs (100 atoms): 1,197 to 2,962 s each on 16 vCPUs (AMD EPYC, Intel Xeon).", "r²SCAN+rVV10 force constants in VASP, 4 runs (100 atoms): 694 to 1,089 s each on 16 vCPUs (AMD EPYC, Intel Xeon).", "r²SCAN+rVV10 elastic constants in VASP, 6 runs (98 to 100 atoms): 1,157 to 2,017 s each on 16 vCPUs (AMD EPYC, Intel Xeon).", "HSE06 levels in VASP, 4 runs (100 atoms): 239 to 379 s each on 16 vCPUs (AMD EPYC).", "r²SCAN optical spectrum in VASP, 4 runs (100 atoms): 1,024 to 1,120 s each on 16 vCPUs (AMD EPYC)."]}